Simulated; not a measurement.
{"formula": "Sr2MgHfS5", "space_group": "Cmc2_1", "property": "Bader charges", "method": {"name": "r²SCAN, with Bader's analysis of the density", "program": "our DFT code", "known_error": "In our tests on over 100 crystals, our DFT code's and VASP's mean charges of an element differed by 0.01 e in the median, and by about 0.3 e at most, in perchlorates, where our DFT code's match a calculation with all the electrons."}, "notes": ["Sites are numbered by element in the order of the structure's list, and are given only where an element's atoms differ by 0.05 e or more.", "A Bader charge is not an oxidation state: in a salt it's usually smaller, and in an alloy it also counts how the atoms share the space.", "Our own script averages the atoms' charges, and gives any maximum of the density on a bond between two like atoms of a non-metal or metalloid to those atoms.", "The values leave out spin–orbit coupling.", "The remaining notes are on the crystal's structure and ground state.", "The gap in r²SCAN is typically 20 to 30% too narrow, by our tests."], "structure": {"cell": {"a": 3.923, "b": 16.845, "c": 12.875}, "sites": [["Sr", "4a", 0, 0.0937, 0], ["Sr", "4a", 0, 0.1306, 0.361], ["Mg", "4a", 0, 0.4461, 0.2183], ["Hf", "4a", 0, 0.2198, 0.6417], ["S", "4a", 0, 0.0684, 0.6105], ["S", "4a", 0, 0.2722, 0.0058], ["S", "4a", 0, 0.2992, 0.271], ["S", "4a", 0, 0.3656, 0.6694], ["S", "4a", 0, 0.4988, 0.8873]], "relaxed_in": "r²SCAN", "starting_structure": "a calculated one from the Alexandria database"}, "values": {"mean_charges_e": {"Sr": 1.55, "Mg": 1.68, "Hf": 2.28, "S": -1.41}, "charges_of_unlike_sites_e": {"S1": -1.49, "S2": -1.32, "S3": -1.35, "S4": -1.37, "S5": -1.52}, "mean_basin_volumes_Å3": {"Sr": 18.9, "Mg": 6.0, "Hf": 12.6, "S": 31.3}}, "ground_state": {"method": "r²SCAN", "program": "our DFT code", "energy_above_hull_meV_per_atom": 41, "magnetic_order": "none"}, "run_times": {"this_property": ["Our DFT code, r²SCAN single point with Bader charges (18 atoms, 120 k-points): 42 s on 4 vCPUs (AMD EPYC)."]}}